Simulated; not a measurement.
{"formula": "NbV2Ga", "space_group": "P4/mmm", "property": "relaxed structure and formation energy", "method": {"name": "r²SCAN", "program": "dft", "known_error": "On magnetic metals in our tests, it missed measured formation enthalpies by 0.08 eV per atom and volumes by 2% on average. Its competing phases and elements may have used any of our builds. Put on one zero, their energies agreed within 0.13 meV per atom in nine of ten, but about one magnetic run in fifty ended in another state."}, "notes": ["A learned potential took the relaxation's first steps, and DFT finished it. No distortion of lower symmetry was looked for, except any that an order of spins or orbitals brings, so the crystal may be unstable against one.", "The hull is built from a list of measured and predicted phases of these elements, in the same method. Most of those were relaxed by a learned potential and then loosely by DFT, which in a few left the potential's cell as it was.", "In our tests the cohesive energies of 22 transition metals missed by 0.4 eV per atom on average, and a compound carries its elements' errors in proportion.", "The states at the Fermi level are averaged over about 0.1 eV.", "The formation energy is relative to bcc Nb, bcc V and α-Ga.", "Our list of phases has no other structure of this formula, so none was compared.", "r²SCAN can give a metal moments that are too large, or that the real one lacks, and can choose the wrong order.", "r²SCAN's large moments on V made several metals' volumes over 5% too large in our tests."], "structure": {"cell": {"a": 4.257, "c": 3.351}, "sites": [["Nb", "1a", 0, 0, 0], ["V", "2e", 0, 0.5, 0.5], ["Ga", "1c", 0.5, 0.5, 0]], "relaxed_in": "r²SCAN", "before_relaxation": {"source": "a calculated one from the Alexandria database", "space_group": "P4/mmm", "cell": {"a": 4.195, "c": 3.394}, "sites": [["Nb", "1a", 0, 0, 0], ["V", "2e", 0, 0.5, 0.5], ["Ga", "1c", 0.5, 0.5, 0]]}}, "values": {"formation_energy_eV_per_atom": -0.261, "energy_above_hull_meV_per_atom": 30, "cohesive_energy_eV_per_atom": 4.91, "band_gap_eV": 0.0, "states_at_fermi_level_per_eV_per_atom": 0.27, "unenhanced_sommerfeld_coefficient_mJ_per_K2_per_mol_of_atoms": 0.64, "density_g_per_cm3": 7.23, "volume_Å3_per_atom": 15.18, "magnetic_order": "antiferromagnetic", "kind_of_order_is_decided_in_this_method": true, "net_moment_μB_per_formula_unit": 0.0, "dimensions_of_bonding": 3, "is_polar": false, "nearest_neighbours_Å": {"Nb–V": 2.71, "V–Ga": 2.71}, "neighbours": {"Nb": "8 V at 2.71 Å, 4 Ga at 3.01 Å and 2 Nb at 3.35 Å", "V": "4 Nb at 2.71 Å, 4 Ga at 2.71 Å and 6 V (4 at 3.01 and 2 at 3.35 Å)", "Ga": "8 V at 2.71 Å and 4 Nb at 3.01 Å"}, "shortest_distances_of_other_pairs_Å": {"Ga–Ga": 3.35}, "lowest_mixture_of_other_formulas": [{"formula": "V3Ga", "space_group": "Fm-3m", "share_of_atoms": 0.5, "formation_energy_eV_per_atom": -0.278, "structure_is_from": "our own calculations"}, {"formula": "Nb3Ga2", "space_group": "P4/mbm", "share_of_atoms": 0.312, "formation_energy_eV_per_atom": -0.449, "structure_is_from": "the Materials Project"}, {"formula": "NbV2", "space_group": "P6_3/mmc", "share_of_atoms": 0.188, "formation_energy_eV_per_atom": -0.063, "structure_is_by_analogy": true}], "energy_above_that_mixture_meV_per_atom": 30}, "notes_on_the_results": {"notes": ["Its electrons could fill whole bands, but these overlap the next by at least 1.00 eV."]}, "run_times": {"relaxation_and_ground_state": ["The learned potential PET-OMat, first guess at the structure, which DFT may not use (4 atoms): 9 s on 4 vCPUs (AMD EPYC).", "r²SCAN single point, 17 runs: from 5 s (4 atoms, 144 k-points, spin-polarised) to 29 s (8 atoms, 384 k-points, spin-polarised, light settings) on 4 vCPUs (AMD EPYC), summing to 4.0 min.", "r²SCAN relaxation, 4 runs (4 atoms, spin-polarised): from 11 s (686 k-points, 5 steps) to 17 s (576 k-points, 6 steps) on 4 vCPUs (AMD EPYC), summing to 54 s.", "r²SCAN relaxation, 2 runs (5 steps): 9 s (4 atoms, 3,718 k-points) and 10 s (8 atoms, 384 k-points, spin-polarised) on 16 vCPUs (AMD EPYC).", "r²SCAN single point with band energies (8 atoms, 720 k-points, bands at 186 k-points, spin-polarised): 13 s on 16 vCPUs (AMD EPYC).", "Together these used 29 vCPU-minutes."]}}